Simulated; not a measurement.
{"formula": "BaAc2H8", "space_group": "Immm", "property": "refractive index and optical absorption", "method": {"name": "r²SCAN by independent particles, moved to HSE06's gap, without excitons, local fields, phonons or spin–orbit coupling", "program": "dft", "known_error": "In our tests on 54 crystals with direct gaps over 1.2 eV, it missed the refractive index measured below the gap by 3% on average, while Abbe numbers were about a quarter too high, and absorption near the edge was often only half the measured."}, "notes": ["The onsets share the error of HSE06's gap. In our tests on 150 semiconductors to which it gave 1 to 4 eV, HSE06 missed the measured gap by 0.3 eV on average, and was up to about 1 eV too narrow in ionic ones.", "Coordinates of k are in the reciprocal axes of the conventional cell.", "The remaining notes are on the crystal's structure and ground state.", "The gap in r²SCAN is typically 20 to 30% too narrow, by our tests."], "caution": "Some of these results are doubtful; see the notes after them.", "values": {"refractive_index_at_long_wavelengths": 2.24, "electronic_permittivity": 5.0, "refractive_index_at_589_nm": 2.36, "refractive_index_at_589_nm_by_polarisation": {"along a": 2.35, "along b": 2.39, "along c": 2.35}, "birefringence_at_long_wavelengths": 0.03, "birefringence_at_589_nm": 0.045, "abbe_number": null, "onset_of_direct_absorption_at_1_per_μm_eV": 3.61, "onset_above_band_gap_eV": 1.08, "onset_of_direct_absorption_at_10_per_μm_eV": 3.69, "direct_absorption_at_589_nm_per_μm": 0, "efficiency_of_an_ideal_solar_cell_0.5_μm_thick_by_direct_absorption_percent": 0.6}, "structure": {"cell": {"a": 4.181, "b": 6.014, "c": 12.553}, "sites": [["Ba", "2a", 0, 0, 0], ["Ac", "4i", 0, 0, 0.3206], ["H", "4h", 0, 0.2055, 0.5], ["H", "4j", 0.5, 0, 0.1764], ["H", "8l", 0, 0.2751, 0.1614]], "relaxed_in": "r²SCAN", "starting_structure": "a calculated one from the Alexandria database"}, "ground_state": {"method": "r²SCAN", "program": "dft", "energy_above_hull_meV_per_atom": 0, "magnetic_order": "none"}, "notes_on_the_results": {"notes": ["Every transition is moved up by 0.45 eV, which makes the least direct gap 3.57 eV, as in HSE06. The band gap in HSE06 is 2.53 eV, and without phonons nothing is absorbed between the two.", "The transition across r²SCAN's least direct gap, at the zone-boundary point k = (0.5, 0, 0.5), is weak: its Kane energy 2|p|²/m is 0.56 eV, as a mean over polarisations (0.20 along a, 0.00 along b and 1.5 along c). The first transition at that point whose mean Kane energy is 1 eV or more lies 0.71 eV higher.", "Some polarisation reaches 1 per μm at 3.59 eV, and at 3.73 eV all of them do, a spread of 0.14 eV. By axis, it is first reached at 3.73 eV along a, 3.61 eV along b and 3.59 eV along c.", "Up to 11 eV, the mean ε₂, smoothed by 0.1 eV, has peaks of 6.8 at 3.9 eV, 6.0 at 5.5 eV and 3.3 at 9.9 eV.", "The mean index rises by 0.1108 from 656 to 486 nm, for an Abbe number of 12.3, which doesn't count, since with phonons the crystal would absorb some of that light across its indirect gap.", "Sunlight (AM1.5G) offers 5.8 mA/cm² above the band gap of 2.53 eV, of which a film 500 nm thick on a mirror, with no reflection at its front, absorbs 0.3 by direct transitions. With only the radiative loss of a perfect absorber with that gap, a film's efficiency would be 0.6%. With so indirect a gap a real film also absorbs with a phonon's help, as silicon does, and could be far more efficient."]}, "run_times": {"this_property": ["HSE06 single point with band energies (11 atoms, 72 k-points, bands at 5 k-points): 14 s on 16 vCPUs (AMD EPYC).", "r²SCAN single point with independent-particle optics, 2 runs (11 atoms, 120 k-points): 24 s (1 k-point for the optics, 48 empty bands) and 6.5 min (64 empty bands, k·p interpolation between the k-points) on 4 vCPUs (Intel Xeon).", "Together these used 32 vCPU-minutes."]}}